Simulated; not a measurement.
{"formula": "V6FeCo", "space_group": "I4/mmm", "property": "magnetic ground state among collinear orders", "method": {"name": "r²SCAN", "program": "dft", "known_error": "On metals of V to Ni other than oxides and halides in our tests, it told rightly whether a magnet has a net moment or is an antiferromagnet in 82 of 96, made strong magnets' net moments 14% too large on average, and gave moments to 13 of 22 that have no magnetic order. Its competing phases and elements may have used any of our builds. Put on one zero, their energies agreed within 0.13 meV per atom in nine of ten, but about one magnetic run in fifty ended in another state."}, "notes": ["The moments are spins alone, and a site's is that within a sphere whose radius is about 0.4 of its atom's shortest bond.", "A label such as V1 counts that element's sites, in the structure's order.", "r²SCAN puts the magnetic metals Cr, Fe and Co too low in energy beside many of their compounds, so one that has been made can seem unstable, most of all where that element is among its competing phases.", "Plain r²SCAN's moments in the antiferromagnetic metals that we tested were about right where the measured ones are large, but 1 to 2 μB too high where those are about 2 μB or less. Plain r²SCAN also gives moments, small or large, to many metals that have no magnetic order."], "caution": "Some of these results are doubtful; see the notes after them.", "values": {"magnetic_order": "antiferromagnetic", "kind_of_order_is_decided_in_this_method": false, "net_moment_μB_per_formula_unit": 0.0, "site_moments_μB": {"V1": [0.13, -0.13], "V2": [0.56, -0.56], "Fe": [1.91, -1.91], "Co": [1.41, -1.41]}, "list_of_orders": [{"order": "the ground state's order (spins opposed in none of the Co–Fe pairs at 2.94 Å and all at 5.85 Å)", "energy_meV_per_magnetic_atom": -2.6}, {"order": "parallel spins on Fe and Co with V2 opposed", "energy_meV_per_magnetic_atom": 0}, {"order": "spins opposed in half of the Co–Fe pairs at 2.94 Å and none at 5.85 Å (1.3 μB on Fe)", "energy_meV_per_magnetic_atom": 30}, {"order": "spins opposed in half of the Co–Fe pairs at 2.94 Å and all at 5.85 Å (1.2 μB on Fe)", "energy_meV_per_magnetic_atom": 33}, {"order": "spins opposed in all of the Co–Fe pairs at 2.94 Å and none at 5.85 Å (1.4 μB on Fe)", "energy_meV_per_magnetic_atom": 39}, {"order": "Co opposed to Fe (spins opposed in all of the Co–Fe pairs at 2.94 Å and all at 5.85 Å) (0.9 μB on Fe)", "energy_meV_per_magnetic_atom": 41}]}, "structure": {"cell": {"a": 4.154, "c": 11.68}, "sites": [["V", "4e", 0, 0, 0.249], ["V", "8g", 0, 0.5, 0.1236], ["Fe", "2a", 0, 0, 0], ["Co", "2b", 0, 0, 0.5]], "relaxed_in": "r²SCAN", "starting_structure": "a calculated one from the Alexandria database"}, "ground_state": {"method": "r²SCAN", "program": "dft", "energy_above_hull_meV_per_atom": 33}, "notes_on_the_results": {"notes": ["By their coarse meshes of k-points, the list's energies can be several meV off.", "Another structure of this formula, one built by analogy with a form of V₆FeNi, in space group Pm-3, lies 29 meV per atom below the crystal.", "The magnetic order is undecided, since the lowest states are too close to rank with confidence. One of them has a net moment of 1.0 μB per formula unit, and the values are for another. Spins are opposed in all of the Co–V2 pairs at 2.53 Å and in all of the Fe–V2 pairs at 2.53 Å. The spins form alternating (001) layers, 1.4 to 3.0 Å apart.", "This is the lowest state found from 63 collinear starts. The list's distances and energies, per magnetic atom, are from rougher runs with fewer k-points, on the structure relaxed from parallel spins. With the two compared states relaxed and with the full k-points, this state lies 3.4 meV per magnetic atom below the state whose large Fe and Co spins are parallel. The list leaves out the state without moments, which lies at +69. The atoms that count as magnetic here are 2/3 of the V, all of the Fe and all of the Co."]}}